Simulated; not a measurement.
{"formula": "La3WO7", "space_group": "P2_1/m", "property": "surface energy and band edges", "of": {"face": "(0 0 1)", "terminations": ["half a plane of O, with O at 0.13 Å and O at 0.46 Å beneath it as cut", "half a plane of O, with O at 1.58 Å beneath it as cut"]}, "method": {"name": "r²SCAN+U (U = 3 eV on W) on a slab, with HSE06 for the band edges that are marked so", "program": "dft", "known_error": "Magnets with a gap are untested, and on ten faces of other crystals ionisation energies were on average 0.8 eV too low in r²SCAN and 0.4 eV off in HSE06, and up to 1.7 and 1.1 too low. No slab in those tests had a U."}, "notes": ["Those differ slightly, which adds to the error of any difference between the runs, and can by itself fail a check.", "The slab was started in the crystal's magnetic order, and no other was tried at the face.", "The moments are sizes, for each element's outermost atoms, however deep those lie. Each is within a sphere whose radius is about 0.4 of its atom's shortest bond, so a change in that bond at the face changes the value by that alone.", "The cut leaves half of one plane on each side, and a face that ends in a whole plane can have very different values.", "The cut breaks 15.4 La–O (2.32 to 2.86 Å) and 1.9 W–O (2.03 Å) bonds per nm², for the two new faces together.", "The slab's two sides differ, so its energy and stress are their means, and any pair of numbers is in the order of the terminations.", "The slab is bare and stoichiometric. A learned potential (PET-OMat) chose its cut and starting positions, from which r²SCAN+U relaxed it, with its middle held. A reconstruction may have been missed.", "The values leave out spin–orbit coupling.", "The remaining notes are on the crystal's structure and ground state.", "The gap in r²SCAN+U may be too narrow, but a U on Mo or W can also open a gap in a crystal that is really a metal.", "The magnetic orders were compared without spin–orbit coupling, which is strong on W, and can change which is lowest.", "r²SCAN+U can choose the wrong magnetic order, or give one to a crystal that really has none.", "A U can give moments to a compound with one d electron that really has none, as it does the metal SrVO₃, and VO₂, whose ions really pair.", "With a U, an order of the d orbitals can distort a crystal far more than it really does."], "caution": "Some of these results are doubtful; see the notes after them.", "values": {"mean_surface_energy_J_per_m2": 0.9, "ionisation_energy_eV": [3.78, 3.83], "electron_affinity_eV": [2.27, 2.33], "ionisation_energy_hse06_eV": [3.48, 3.59], "electron_affinity_hse06_eV": [2.16, 2.27], "mean_tensile_surface_stress_averaged_over_directions_N_per_m": 0.7, "outer_atoms_move_out_from_slab_middle_A": [{"O": -0.27}, {"O": -0.55}], "moment_within_spheres_of_topmost_atoms_μB": [{"W": 0.41}, {"W": {"least": 0.02, "greatest": 0.68}}], "their_moment_within_spheres_in_the_crystal_μB": [{"W": 0.41}, {"W": 0.41}]}, "structure": {"cell": {"a": 6.674, "b": 7.773, "c": 6.779, "beta": 111.59}, "sites": [["La", "2a", 0, 0, 0], ["La", "2e", 0.0828, 0.25, 0.5278], ["La", "2e", 0.5269, 0.25, 0.0772], ["W", "2d", 0.5, 0, 0.5], ["O", "2e", 0.1501, 0.25, 0.8885], ["O", "2e", 0.4281, 0.25, 0.4345], ["O", "2e", 0.9023, 0.25, 0.1631], ["O", "4f", 0.2007, 0.538, 0.4503], ["O", "4f", 0.4269, 0.5329, 0.1839]], "relaxed_in": "r²SCAN+U (U = 3 eV on W)", "starting_structure": "a calculated one from the Alexandria database", "slab": {"atoms": 66, "thickness_A": 18.9, "surface_cell": {"a": 6.67, "b": 7.77, "gamma": 90.0}}}, "ground_state": {"method": "r²SCAN+U", "program": "dft", "energy_above_hull_meV_per_atom": 10, "magnetic_order": "antiferromagnetic"}, "notes_on_the_results": {"notes": ["In HSE06 the crystal and the slab may have their open shells in different states, so its band edges are less sure.", "The surface stress isn't converged with thickness: a thinner slab gives 0.5 N/m.", "In the slab's middle, the orbitals that have a U started from the crystal's own filling. Near its faces they went on from a thinner slab's, which had started from that too. The free atoms were slightly shaken. Some or all of the outer W ions ended in another filling than the crystal's. The outer ions' other fillings weren't searched, and one may lie lower.", "The remaining notes are on the crystal's structure and ground state.", "The crystal's relaxation began in space group Cmcm with 22 atoms in the primitive cell, and didn't keep that symmetry.", "The lowest calculated mixture of competing phases rests on the fitted energy of W, with which that metal's compounds are usually off by 0.1 eV for each of its atoms, and seldom by over 0.3. Alloys and other metal-rich compounds of W are left out in r²SCAN+U, and one of them might lower the mixture."]}, "run_times": {"this_property": ["The learned potential PET-OMat, first guess at the structure, which DFT may not use (22 atoms): 15 s on 4 vCPUs (Intel Xeon).", "The learned potential PET-OMat, screening and relaxations of candidate slabs, 3 runs (at most 96 atoms): from 4.6 min (1 face) to 13 min (13 faces) on 16 vCPUs (AMD EPYC), summing to 23 min.", "r²SCAN+U single point, 18 runs (spin-polarised): from 12 s (22 atoms, 36 k-points) to 5.7 min (132 atoms, 6 k-points, cell with vacuum) on 16 vCPUs (AMD EPYC), summing to 32 min.", "r²SCAN+U relaxation in a fixed cell, 11 runs (spin-polarised): from 37 s (22 atoms, 36 k-points, 6 steps) to 15 min (132 atoms, 6 k-points, cell with vacuum, 9 steps) on 16 vCPUs, summing to 61 min.", "r²SCAN+U single point with band energies, 5 runs (spin-polarised): from 10 s (22 atoms, 3×3×3 k-mesh, bands at 1 k-point) to 13 min (132 atoms, 6 k-points, bands at 17 k-points, cell with vacuum) on 16 vCPUs (AMD EPYC), summing to 28 min.", "HSE06 single point with band energies (22 atoms, 3×3×3 k-mesh, bands at 6 k-points, spin-polarised): 67 s on 16 vCPUs (AMD EPYC).", "PBEsol+U single point, 2 runs (22 atoms, 8 k-points, spin-polarised): 13 s each on 4 vCPUs (AMD EPYC).", "PBEsol+U search for the lowest filling of the orbitals (22 atoms, 8 k-points, spin-polarised, light settings): 89 s on 4 vCPUs (AMD EPYC).", "HSE06 single point with band energies (22 atoms, 3×3×3 k-mesh, bands at 7 k-points, spin-polarised): 8.6 min on 16 vCPUs (AMD EPYC).", "HSE06 single point, 2 runs (88 atoms, 2 k-points, spin-polarised, cell with vacuum): 54 to 68 min each on 32 vCPUs (AMD EPYC).", "HSE06 single point (44 atoms, 4 k-points, spin-polarised, cell with vacuum): 31 min on 16 vCPUs (AMD EPYC).", "HSE06 single point, with its SCF unconverged, 2 runs (44 atoms, 4 k-points, spin-polarised, cell with vacuum): 9.4 to 19 min each on 16 vCPUs (AMD EPYC).", "Together these used 122 vCPU-hours.", "These runs were for 4 cuts of its faces together."]}}